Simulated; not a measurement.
{"formula": "NaCoZrSe3", "space_group": "P2_1/m", "property": "effective masses", "method": {"name": "r²SCAN without spin–orbit coupling or phonons, as the bare bands' conductivity masses, averaged over each edge's carriers at 300 K", "program": "The DFT code and BoltzTraP2 26.3.1", "known_error": "We have no test on magnets, whose masses depend strongly on the functional."}, "notes": ["A carrier's mass is the harmonic mean over directions.", "The distance to the next band is the least at one k-point, among the states within 0.1 eV of the edge.", "The moments are held in their order, which a real crystal may have lost at 300 K. Another order, even of nearly the same energy, can halve or double a heavy mass.", "Coordinates of k are in the reciprocal axes of the conventional cell.", "The remaining notes are on the crystal's structure and ground state.", "r²SCAN's large moments can open a gap in a chalcogenide or pnictide of Fe, Co or Ni that is really a metal, as FeSe is, though a real gap may also be over twice as wide.", "r²SCAN can choose the wrong magnetic order, or give one to a crystal that really has none.", "r²SCAN puts the magnetic metals Cr, Fe and Co too low in energy beside many of their compounds, so this crystal's energy above the hull may be too high."], "caution": "Some of these results are doubtful; see the notes after them.", "structure": {"cell": {"a": 7.98, "b": 3.797, "c": 9.428, "beta": 108.05}, "sites": [["Na", "2e", 0.2323, 0.25, 0.2624], ["Co", "2e", 0.0805, 0.25, 0.5993], ["Zr", "2e", 0.6929, 0.25, 0.1731], ["Se", "2e", 0.0822, 0.25, 0.8546], ["Se", "2e", 0.5625, 0.25, 0.8586], ["Se", "2e", 0.7583, 0.25, 0.4657]], "relaxed_in": "r²SCAN", "starting_structure": "a calculated one from the Alexandria database"}, "values": {"electron_mass_mₑ": 0.59, "electron_masses_by_direction_mₑ": {"along b": 0.32, "normal to the bc plane": 0.66, "along c": 2.0}, "electron_density_of_states_mass_mₑ": 0.72, "effective_density_of_conduction_states_at_300_K_per_cm3": 1.5e+19, "conduction_bottom_at": "zone-boundary point k = (0, 0, 0.5)", "distance_to_the_next_conduction_band_of_its_spin_eV": 0.27, "hole_mass_mₑ": 2.6, "hole_masses_by_direction_mₑ": {"along b": 1.6, "along [101]": 2.1, "at 9° from [10−1]": 17}, "hole_density_of_states_mass_mₑ": 4.6, "effective_density_of_valence_states_at_300_K_per_cm3": 2.5e+20, "valence_top_at": "near k = (0.48, 0.08, −0.49)", "distance_to_the_next_valence_band_of_its_spin_eV": 0.29}, "ground_state": {"method": "r²SCAN", "program": "dft", "energy_above_hull_meV_per_atom": 16, "magnetic_order": "antiferromagnetic"}, "notes_on_the_results": {"notes": ["The gap of these bands, 0.47 eV, is well under HSE06's, 0.89, but HSE06 can overstate the gaps of such compounds, so either may be the nearer.", "The real crystal may be a metal, without these band edges.", "The remaining notes are on the crystal's structure and ground state.", "Against the structure on which the magnetic orders were first compared, the lowest one's relaxation strains the crystal by up to 1.5% and shifts atoms by up to 0.11 Å."]}, "run_times": {"this_property": ["r²SCAN single point with band energies, 7 runs (12 atoms, 144 k-points, spin-polarised): from 43 s (bands at 320 k-points) to 2.9 min (bands at 216 k-points) on 16 vCPUs, summing to 12 min.", "BoltzTraP2, band interpolation and Boltzmann transport (12 atoms, 8 bands, 756 irreducible k-points): 30 s on 4 vCPUs (AMD EPYC).", "Together these used 3.1 vCPU-hours."]}}